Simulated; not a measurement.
{"formula": "DyAl3Cl12", "space_group": "P3_112", "property": "Pockels effect", "method": {"name": "r²SCAN perturbation theory for χ⁽²⁾, the Raman tensors and the Born charges, and r²SCAN+rVV10 finite displacements for the vibrations at Γ, in a clamped cell at 0 K and at low optical frequency", "program": "Our DFT code, with our own scripts for combining those by Veithen, Gonze and Ghosez's formula", "known_error": "In our tests on ten bulk crystals with gaps over 1.5 eV in r²SCAN, a main entry was typically 16% from the measured one and 0.6 to 1.3 times it, but three or four times off against films of AlN and GaN, and other entries were rougher."}, "notes": ["r is in Voigt's notation, with x along a and z along c. Symmetry gives the entries that aren't listed, and all change sign in the inverted crystal.", "Each largest value is over all polarisations of the light and directions of the field. The field's sense, which isn't given, is the one that makes r positive, and its parts' signs follow that.", "A field E changes the refractive index n by −n³rE/2.", "The tests that give the known error had no compound of Dy.", "The remaining notes are on the crystal's structure and ground state.", "Dy is calculated as trivalent, with its 4f electrons held in the core, so their moment and levels are left out. Its PAW file is pslibrary's, regenerated with an added f projector that was set by agreement with VASP.", "The gap in r²SCAN+rVV10 is usually too narrow, but the 4f levels that are left out, above all Pr's and Tb's, can really lie inside a wide gap, and make the real one narrower still."], "structure": {"cell": {"a": 10.331, "c": 15.305}, "sites": [["Dy", "3a", 0.1689, 0.8311, "1/3"], ["Al", "3b", 0.9286, 0.0714, "5/6"], ["Al", "6c", 0.0305, 0.4434, 0.2653], ["Cl", "6c", 0.0092, 0.1754, 0.5147], ["Cl", "6c", 0.0208, 0.4775, 0.6087], ["Cl", "6c", 0.1589, 0.3401, 0.2846], ["Cl", "6c", 0.1616, 0.5028, 0.8041], ["Cl", "6c", 0.2796, 0.1297, 0.3849], ["Cl", "6c", 0.5007, 0.1808, 0.8753]], "relaxed_in": "r²SCAN+rVV10", "starting_structure": "a measured one from the Crystallography Open Database"}, "values": {"largest_r_pm_per_V": 0.37, "largest_n3r_pm_per_V": 1.46, "largest_n3r_over_the_permittivity_along_the_field_pm_per_V": 0.37, "of_the_largest_r": {"light_polarised": "at θ = 54° from z and φ = 0° from x", "field": "at θ = 90° from z and φ = 90° from x", "electrons_part_pm_per_V": 0.07, "ions_part_pm_per_V": 0.3, "clamped_permittivity_along_the_field": 3.96, "vibrations_that_give_most": [{"frequency_cm-1": 35, "part_pm_per_V": 0.26, "kinetic_energy": "94% on Cl"}]}, "r_pm_per_V": {"r41": 0.27, "r22": 0.18}, "electrons_parts_pm_per_V": {"r41": 0.0, "r22": 0.1}, "ions_parts_pm_per_V": {"r41": 0.27, "r22": 0.08}, "refractive_indices_for_light_polarised": {"across c": 1.584, "along c": 1.567}}, "ground_state": {"method": "r²SCAN+rVV10", "program": "our DFT code", "energy_above_hull_meV_per_atom": 39, "magnetic_order_without_4f_moments": "none"}, "notes_on_the_results": {"notes": ["The electrons' response keeps r²SCAN's own gap, which is about 4.7 eV on its k-mesh, though a mesh can miss the band edges. The cell is clamped, as above its acoustic resonances, so the part that a piezoelectric strain adds is left out.", "An assumed error of 0.06 eV/Å² in the force constants could change the largest r by about 0.23 pm/V.", "The product n³r is largest for about the same light and field as r.", "The ratio of n³r to the clamped permittivity along the field is largest for about the same light and field as r.", "The remaining notes are on the crystal's structure and ground state.", "Its volume ends 5% smaller than in the measured structure from which it began. The calculation leaves out thermal and zero-point expansion."]}, "run_times": {"this_property": ["Our DFT code, r²SCAN DFPT Raman tensors and χ⁽²⁾ with their ground state (48 atoms, 4 k-points, 32-point k-mesh for the field's response in a reduced basis): 39 min on 32 vCPUs (AMD EPYC).", "Our DFT code, r²SCAN+rVV10 finite-difference Γ-point phonons with their ground state (48 atoms, 12 k-points): 61 min on 16 vCPUs (AMD EPYC).", "Our DFT code, r²SCAN DFPT permittivity and Born charges with their ground state (48 atoms, 12 k-points): 9.8 min on 16 vCPUs (Intel Xeon).", "Together these used 40 vCPU-hours."]}}